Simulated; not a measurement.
{"formula": "Ba2NiPo3O12", "space_group": "R-3m", "property": "relaxed structure and formation energy", "method": {"name": "r²SCAN", "program": "our DFT code", "known_error": "On oxides and halides in our tests, it missed measured formation enthalpies by 0.07 eV per atom and volumes by 1% on average."}, "notes": ["DFT took every step of the relaxation. No distortion of lower symmetry was looked for, except any that an order of spins or orbitals brings, so the crystal may be unstable against one.", "The values with spin–orbit coupling rest on a further run, with no atom moved and the spins started along c. All the others leave it out. In our tests on six compounds, our DFT code and VASP differed by 0.01 eV per atom on average in the coupling's effect on the formation energy.", "The hull is built from a list of measured and predicted phases of these elements, in the same method. Most of those were relaxed by a learned potential and then loosely by DFT, which in a few left the potential's cell as it was.", "In our tests the cohesive energies of 22 transition metals missed by 0.4 eV per atom on average, and a compound carries its elements' errors in proportion.", "Without spin–orbit coupling, which lowers free atoms of Tl, Pb, Bi and Po, the cohesive energy is too high.", "The density takes Po's mass number as 209.", "The states at the Fermi level are averaged over about 0.1 eV.", "A label such as O1 counts that element's sites, in the structure's order.", "Our list of phases has no other structure of this formula, so none was compared.", "Nearly all the compounds of Po from which the hull is built are copies of like elements' compounds, so a missing competing phase is likelier than usual.", "Polonium has no stable isotope, so this crystal is radioactive.", "Without a U, r²SCAN can turn an insulating oxide or halide with moments into a metal.", "r²SCAN can give a metal moments that are too large, or that the real one lacks, and can choose the wrong order."], "values": {"formation_energy_eV_per_atom": -1.292, "energy_above_hull_meV_per_atom": 163, "cohesive_energy_eV_per_atom": 4.03, "band_gap_eV": 0.0, "states_at_fermi_level_per_eV_per_atom": 0.1, "unenhanced_sommerfeld_coefficient_mJ_per_K2_per_mol_of_atoms": 0.25, "density_g_per_cm3": 6.63, "volume_Å3_per_atom": 16.03, "magnetic_order": "antiferromagnetic", "kind_of_order_is_decided_in_this_method": true, "net_moment_μB_per_formula_unit": 0.0, "formation_energy_with_spin_orbit_eV_per_atom": -1.173, "band_gap_with_spin_orbit_eV": 0.0, "states_at_fermi_level_with_spin_orbit_per_eV_per_atom": 0.1, "dimensions_of_bonding": 3, "is_polar": false, "nearest_neighbours_Å": {"Ni–O": 1.91, "Po–O": 2.01, "Ba–O": 2.93}, "neighbours": {"Ba": "9 O (3 at 2.93, 3 at 2.95 and 3 at 3.34 Å) [6 more O at 3.91 Å]", "Ni": "6 O at 1.91 Å [NiO₆ octahedron, angles 83 to 97°]", "Po": "6 O (2 at 2.01 and 4 at 2.11 Å) [PoO₆ octahedron, angles 81 to 99°]", "O1": "2 Po at 2.11 Å (128° apart) and 2 Ba at 2.93 and 3.34 Å", "O2": "1 Ni at 1.91 Å, 1 Po at 2.01 Å (Ni–O–Po 135°) and 1 Ba at 2.95 Å"}, "shortest_distances_of_other_pairs_Å": {"Ni–Po": 3.63, "Ba–Po": 3.78, "Po–Po": 3.8}, "lowest_mixture_of_other_formulas": [{"formula": "BaPo3O8", "space_group": "P4_2/m", "share_of_atoms": 0.667, "formation_energy_eV_per_atom": -1.364, "structure_is_by_analogy": true}, {"formula": "BaNiO3", "space_group": "P6_3/mmc", "share_of_atoms": 0.278, "formation_energy_eV_per_atom": -1.958, "structure_is_from": "the Materials Project"}, {"formula": "O2", "space_group": "C2/m", "share_of_atoms": 0.056, "formation_energy_eV_per_atom": -0.028, "structure_is_from": "the Materials Project"}], "energy_above_that_mixture_meV_per_atom": 163}, "structure": {"cell": {"a": 7.592, "c": 17.338}, "sites": [["Ba", "6c", 0, 0, 0.3441], ["Ni", "3a", 0, 0, 0], ["Po", "9d", 0.5, 0, 0.5], ["O", "18h", 0.13, 0.87, 0.2068], ["O", "18h", 0.1263, 0.8737, 0.9451]], "relaxed_in": "r²SCAN", "before_relaxation": {"source": "a guess, made by putting other elements into another crystal's structure, with its cell estimated from like compounds, by learned potentials and a fit to DFT's volumes", "space_group": "R-3m", "cell": {"a": 7.498, "c": 17.412}, "sites": [["Ba", "6c", 0, 0, 0.3555], ["Ni", "3a", 0, 0, 0], ["Po", "9d", 0.5, 0, 0.5], ["O", "18h", 0.1311, 0.8689, 0.1912], ["O", "18h", 0.1395, 0.8605, 0.9411]]}}, "notes_on_the_results": {"notes": ["Through its 9 O, Ba shares faces with 3 Po, edges with 3 Ba, and corners with 3 Ni and 6 Po. Through its 6 O, Ni shares corners with 6 Ba and 6 Po. Through its 6 O, Po shares faces with 2 Ba, and corners with 4 Ba, 2 Ni and 4 Po (Po–O–Po 128°).", "The formation energy is relative to bcc Ba, ferromagnetic fcc Ni, simple cubic Po and O₂ molecules.", "In its magnetic order, a distortion strains the crystal by up to 0.5% and shifts atoms by up to 0.02 Å, which is averaged out in the structure that is given. Before that averaging, Ni has 6 O (4 at 1.90 and 2 at 1.94 Å)."]}, "run_times": {"relaxation_and_ground_state": ["Our DFT code, r²SCAN single point, 3 runs (18 atoms): from 22 s (98 k-points, light settings) to 70 s (98 k-points, spin-polarised, light settings) on 4 vCPUs (Intel Xeon), summing to 2.4 min.", "Our DFT code, r²SCAN single point, 7 runs (spin-polarised): from 17 s (36 atoms, 49 k-points, light settings) to 2.7 min (36 atoms, 192 k-points) on 16 vCPUs (Intel Xeon), summing to 8.5 min.", "Our DFT code, r²SCAN relaxation, 5 runs: from 70 s (18 atoms, 5×5×5 k-mesh, 11 steps) to 12 min (36 atoms, 75 k-points, spin-polarised, 14 steps) on 16 vCPUs (Intel Xeon), summing to 27 min.", "Our DFT code, r²SCAN relaxation, unconverged (36 atoms, 75 k-points, spin-polarised, 28 steps): 21 min on 16 vCPUs (Intel Xeon).", "Our DFT code, r²SCAN single point with band energies (36 atoms, 192 k-points, bands at 149 k-points, spin-polarised): 17 min on 16 vCPUs (Intel Xeon).", "Our DFT code, r²SCAN single point with density of states (36 atoms, 32 k-points, 256-point k-mesh for the density of states, spin-polarised): 2.9 min on 16 vCPUs (Intel Xeon).", "Our DFT code, r²SCAN+SOC single point with density of states (36 atoms, 32 k-points, 256-point k-mesh for the density of states): 31 min on 16 vCPUs (Intel Xeon).", "Together these used 29 vCPU-hours."]}}